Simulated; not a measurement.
{"formula": "Co4MnS8", "space_group": "C2/m", "property": "magnetic ground state among collinear orders", "method": {"name": "r²SCAN", "program": "dft", "known_error": "On metals of V to Ni other than oxides and halides in our tests, it told rightly whether a magnet has a net moment or is an antiferromagnet in 82 of 96, made strong magnets' net moments 14% too large on average, and gave moments to 13 of 22 that have no magnetic order. Its competing phases and elements may have used one too. Put on one zero, their energies agreed within 0.13 meV per atom in nine of ten, but about one magnetic run in fifty ended in another state."}, "notes": ["The moments are spins alone, and a site's is that within a sphere whose radius is about 0.4 of its atom's shortest bond.", "A label such as Co1 counts that element's sites, in the structure's order.", "The polarisation is averaged over about 0.1 eV.", "Moments that are too large can reverse the polarisation's sign, as they do in iron.", "In our tests r²SCAN made most magnetic metals' net moments too large, a few by over half. A weak moment can be several times too large, and even a large one may not be real.", "Without a U, r²SCAN can turn an insulating sulfide or selenide with moments into a metal, as r²SCAN did GaV₄S₈ in our tests, though most such metals had no gap in HSE06 either."], "caution": "Some of these results are doubtful; see the notes after them.", "values": {"magnetic_order": "ferromagnetic", "kind_of_order_is_decided_in_this_method": true, "net_moment_μB_per_formula_unit": 3.26, "magnetisation_T": 0.19, "site_moments_μB": {"Co1": 0.03, "Co2": 0.07, "Mn": 3.46, "S1": -0.07, "S2": -0.06, "S3": -0.05}, "spin_polarisation_at_fermi_level_percent": 26, "list_of_orders": [{"order": "parallel spins", "energy_meV_per_magnetic_atom": 0}, {"order": "spins opposed in 1/4 of the Mn–Mn pairs at 6.21 Å and 1/4 at 6.68 Å", "energy_meV_per_magnetic_atom": 16.2}, {"order": "spins opposed in half of the Mn–Mn pairs at 6.21 Å and half at 6.68 Å", "energy_meV_per_magnetic_atom": 17.0}, {"order": "spins opposed in all of the Mn–Mn pairs at 6.21 Å and all at 6.68 Å", "energy_meV_per_magnetic_atom": 22}]}, "structure": {"cell": {"a": 10.463, "b": 6.701, "c": 7.741, "beta": 131.69}, "sites": [["Co", "4g", 0, 0.2632, 0], ["Co", "4i", 0.2646, 0, 0.5073], ["Mn", "2c", 0, 0, 0.5], ["S", "4i", 0.0222, 0, 0.8284], ["S", "4i", 0.4674, 0, 0.1654], ["S", "8j", 0.2228, 0.2457, 0.6696]], "relaxed_in": "r²SCAN", "starting_structure": "a calculated one from the Alexandria database"}, "ground_state": {"method": "r²SCAN", "program": "dft", "energy_above_hull_meV_per_atom": 57}, "notes_on_the_results": {"notes": ["By their coarse meshes of k-points, the list's energies can be several meV off.", "This is the lowest state found from 18 collinear starts. The list's distances and energies, per Mn, are from rougher runs with fewer k-points, on the structure relaxed from parallel spins. With the full k-points, and relaxed only where that promised a gain, the best other state lies 16.7 meV per Mn higher. The list leaves out further states, from +26 up.", "It isn't a half-metal: the minority spin has a gap of 0.26 eV, but the Fermi level lies 0.14 eV below it."]}}